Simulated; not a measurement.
{"formula": "K2ZnGeO4", "space_group": "Pca2_1", "property": "band gap", "method": {"name": "HSE06, without phonons or spin–orbit coupling, but for the values that name the coupling", "program": "dft", "known_error": "In our tests on crystals other than halides to which it gave 4 to 6 eV, HSE06 missed 14 measured band gaps by 0.4 eV on average, nearly always too narrow, and 28 edges of absorption by as much, either way."}, "notes": ["Coordinates of k are in the reciprocal axes of the conventional cell."], "values": {"band_gap_eV": 4.82, "gap_type": "indirect", "valence_top_at": "zone-boundary point k = (0, 0.5, 0)", "conduction_bottom_at": "Γ", "least_direct_gap_eV": 4.86, "least_direct_gap_at": "Γ", "band_gap_with_spin_orbit_eV": 4.82}, "structure": {"cell": {"a": 11.063, "b": 5.513, "c": 15.9}, "sites": [["K", "4a", 0.0171, 0.0078, 0], ["K", "4a", 0.0191, 0.5052, 0.3776], ["K", "4a", 0.2321, 0.0542, 0.6238], ["K", "4a", 0.2356, 0.5541, 0.7573], ["Zn", "4a", 0.0092, 0.0111, 0.2504], ["Zn", "4a", 0.2391, 0.5379, 0.5038], ["Ge", "4a", 0.009, 0.5132, 0.1283], ["Ge", "4a", 0.235, 0.0351, 0.8741], ["O", "4a", 0.0151, 0.7972, 0.6482], ["O", "4a", 0.0272, 0.3253, 0.7207], ["O", "4a", 0.084, 0.4025, 0.5431], ["O", "4a", 0.0988, 0.8957, 0.8424], ["O", "4a", 0.1604, 0.584, 0.1028], ["O", "4a", 0.1751, 0.0842, 0.2846], ["O", "4a", 0.195, 0.8434, 0.448], ["O", "4a", 0.1965, 0.3152, 0.92]], "relaxed_in": "r²SCAN", "starting_structure": "a calculated one from the Materials Project"}, "ground_state": {"method": "r²SCAN", "program": "dft", "energy_above_hull_meV_per_atom": 0, "band_gap_eV": 3.63, "magnetic_order": "none"}, "notes_on_the_results": {"notes": ["Spin–orbit coupling doesn't change the gap in r²SCAN on this structure, and so is taken not to change HSE06's."]}, "run_times": {"this_property": ["HSE06 single point with band energies (64 atoms, 6 k-points, bands at 6 k-points): 93 s on 32 vCPUs (AMD EPYC).", "r²SCAN+SOC single point with band energies (64 atoms, 8 k-points, with a search for the band edges over many further k-points): 8.6 min on 16 vCPUs (AMD EPYC).", "Together these used 3.1 vCPU-hours.", "Of these, the runs added for a study of the band edges with spin–orbit coupling (methods run: r²SCAN+SOC) used 2.3 vCPU-hours.", "A calculation may also rest on runs that weren't added for it."]}}